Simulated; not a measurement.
{"formula": "WSe2", "space_group": "P6_3/mmc", "property": "point defect", "of": {"defect": "P on Se's site"}, "method": {"name": "r²SCAN+rVV10 supercell at one k-point, searched from several starting structures in PBEsol, corrected for its size, and set against HSE06's band edges, with the energies of the states that are stable or nearly so from a larger supercell of 114 atoms", "program": "VASP 6.6.1, with our DFT code for the band edges and the permittivity, and pydefect 0.10.1 for the correction", "known_error": "Twenty-four acceptors' levels were 0.26 eV from measured ones on average, and mostly too deep; formation energies were 0.5 eV off for Schottky and Frenkel pairs, nearly all in halides, and a like calculation of neutral oxygen vacancies was 0.8 eV off; those tests had no larger supercell, with which 21 acceptors' error fell from 0.22 to 0.16 eV."}, "notes": ["Charges from +1 to −1 were calculated, in a supercell of 54 atoms whose images lie 9.9 Å apart. There, at one mean-value k-point, away from Γ, VASP relaxed nine defect structures with PBEsol, and then, with r²SCAN+rVV10, the best at each charge that the defect held. A relaxation stops, often at its first step in the second functional, once it is predicted to gain under 4 meV more in the first or 8 meV in the second, and that gain is counted. One that runs out of steps may have up to 50 meV left. The size correction (after Kumagai and Oba) uses a static permittivity of 6.4 to 14.6 by axis.", "Only the nearest neighbours are listed, so longer bonds may be left out.", "The remaining notes are on the crystal's structure and ground state.", "The gap in r²SCAN+rVV10 is typically 20 to 30% too narrow, by our tests."], "caution": "Some of these results are doubtful; see the notes after them.", "structure": {"cell": {"a": 3.3, "c": 13.149}, "sites": [["W", "2c", "1/3", "2/3", 0.25], ["Se", "4f", "1/3", "2/3", 0.6233]], "relaxed_in": "r²SCAN+rVV10", "starting_structure": "a measured one from the Crystallography Open Database"}, "values": {"host_band_gap_eV": 1.5, "stable_charges": [0, -1], "transition_levels": [{"charges": "0/-1", "above_valence_band_eV": 0.09, "below_conduction_band_eV": 1.41, "kind": "shallow acceptor"}], "formation_energy_with_fermi_level_at_valence_band_top_eV": {"0": 1.2, "-1": 1.29}, "formation_energy_with_fermi_level_in_mid_gap_eV": 0.54, "growth_for_these_energies": {"favours_the_defect": "most", "chemical_potentials_from_elements_at_0_K_eV": {"P": -0.38, "Se": -0.67}, "in_equilibrium_with": ["solid WP₂ from our own calculations"]}}, "ground_state": {"method": "r²SCAN+rVV10", "program": "our DFT code", "energy_above_hull_meV_per_atom": 0, "magnetic_order": "none"}, "notes_on_the_results": {"notes": ["Aligned by the mean electrostatic potential, HSE06's valence-band top lies 0.18 eV below r²SCAN+rVV10's, and its conduction-band bottom 0.20 eV above r²SCAN+rVV10's, whose gap is 1.12 eV with the supercell's settings. These values leave out spin–orbit coupling, which narrows the ground state's gap by 0.08 eV. Unless it is said below, a deep level stays put while those edges move, so its depth changes by that edge's shift.", "With r²SCAN+rVV10, VASP also relaxed the states that are stable or nearly so in a larger supercell, of 114 atoms whose images lie 14.4 Å apart, and corrected them likewise. That changed their energies by +0.06 eV at +1, +0.03 eV at 0 and −0.03 eV at −1. The results include those changes, while the structures and any other state's energy are the first cell's. Counting from the valence-band top, the first cell alone gave (0/−1) at 0.15 eV.", "The level (0/−1) is shallow: no deeper state of its hole was found by a search that began in PBEsol, and a hydrogen-like model with a calculated band mass of 0.84 free-electron masses binds it by roughly 0.093 eV.", "At a charge of −1, it has 3 W at 2.44 Å, where Se had 3 W at 2.53 Å.", "With the Fermi level at the valence-band top, the formation energy is 1.37 eV at a charge of +1. By these runs that charge is never stable, and in a larger cell the defect may not keep it.", "With the Fermi level less than 0.21 eV below the conduction-band bottom its energy is below zero, so it would form until it had pushed the Fermi level back."]}, "run_times": {"this_property": ["Our DFT code, r²SCAN single point, 2 runs (6 atoms): 4 s (363 k-points) and 6 s (98 k-points) on 4 vCPUs.", "Our DFT code, r²SCAN single point with band energies, 3 runs (6 atoms): from 4 s (98 k-points, bands at 27 k-points) to 15 s (243 k-points, bands at 4 k-points) on 4 vCPUs, summing to 28 s.", "Our DFT code, HSE06 single point with band energies (6 atoms, 128 k-points, bands at 3 k-points): 21 s on 16 vCPUs (AMD EPYC).", "Our DFT code, r²SCAN DFPT Γ-point phonons, permittivity and Born charges with their ground state (6 atoms, 128 k-points, 128-point k-mesh for the density and further k-points of its own for the field's response): 44 s on 4 vCPUs (AMD EPYC 9R45).", "pydefect, finite-size charge corrections, 11 runs: 2 to 3 s each on 4 vCPUs (Intel Xeon), summing to 24 s.", "Its runs, timed or not, include those on the perfect crystal, and any on an element, but not those behind its hull of competing phases."]}}